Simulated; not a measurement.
{"formula": "Cd3Te2Se", "space_group": "Cc", "property": "refractive index and optical absorption", "method": {"name": "r²SCAN+rVV10 by independent particles, moved to HSE06's gap, without excitons, local fields, phonons or spin–orbit coupling", "program": "dft", "known_error": "In our tests on 54 crystals with direct gaps over 1.2 eV, it missed the refractive index measured below the gap by 3% on average, while Abbe numbers were about a quarter too high, and absorption near the edge was often only half the measured."}, "notes": ["The onsets share the error of HSE06's gap. In our tests on 150 semiconductors to which it gave 1 to 4 eV, HSE06 missed the measured gap by 0.3 eV on average, and was up to about 1 eV too narrow in ionic ones.", "The remaining notes are on the crystal's structure and ground state.", "Without spin–orbit coupling, a narrow gap in r²SCAN+rVV10 of a compound of Sb, Te, Hg or Tl can be too wide as well as too narrow.", "With spin–orbit coupling a gap in r²SCAN+rVV10 is usually too narrow, so it needn't be nearer the real one than the gap without."], "caution": "Some of these results are doubtful; see the notes after them.", "values": {"refractive_index_at_long_wavelengths": 2.63, "electronic_permittivity": 6.93, "refractive_index_at_589_nm": 2.89, "refractive_index_at_589_nm_by_polarisation": {"at 4° from c": 2.88, "nearly perpendicular to the bc plane": 2.89, "along b": 2.9}, "birefringence_at_long_wavelengths": 0.001, "birefringence_at_589_nm": 0.02, "abbe_number": null, "onset_of_direct_absorption_at_1_per_μm_eV": 1.52, "onset_above_band_gap_eV": 0.06, "onset_of_direct_absorption_at_10_per_μm_eV": 2.8, "direct_absorption_at_589_nm_per_μm": 5.2, "efficiency_of_an_ideal_solar_cell_0.5_μm_thick_by_direct_absorption_percent": 30.0}, "structure": {"cell": {"a": 7.808, "b": 13.531, "c": 7.801, "beta": 109.37}, "sites": [["Cd", "4a", 0, 0.0756, 0], ["Cd", "4a", 0.0038, 0.2404, 0.5182], ["Cd", "4a", 0.0236, 0.4164, 0.0196], ["Te", "4a", 0.3831, 0.0846, 0.1373], ["Te", "4a", 0.3844, 0.2533, 0.6368], ["Se", "4a", 0.3839, 0.42, 0.138]], "relaxed_in": "r²SCAN+rVV10", "starting_structure": "a calculated one from the Alexandria database"}, "ground_state": {"method": "r²SCAN+rVV10", "program": "dft", "energy_above_hull_meV_per_atom": 7, "magnetic_order": "none"}, "notes_on_the_results": {"notes": ["Every transition is moved up by 0.42 eV, which makes the least direct gap 1.47 eV, as in HSE06. That is also its band gap.", "The transition across r²SCAN+rVV10's least direct gap, at Γ, is allowed: its Kane energy 2|p|²/m is 7.26 eV, as a mean over polarisations. That is summed over the 2 transitions within about 0.03 eV of the lowest. Another strong transition lies only 0.05 eV higher, and isn't counted.", "The polarisations' onsets lie close together: their spread, from where one reaches 1 per μm to where all do, is 0.05 eV.", "Up to 8 eV, the mean ε₂, smoothed, has peaks of 14 at 5.4 eV and 8.2 at 6.8 eV.", "Light of 589 nm lies above the direct gap, so the index there is the real part of a complex one, which we haven't tested and which can change fast with the wavelength. The mean index rises by 0.0725 from 656 to 486 nm, for an Abbe number of 26.1, which doesn't count, since the crystal absorbs at or near those wavelengths.", "Sunlight (AM1.5G) offers 30.1 mA/cm² above the band gap of 1.47 eV, of which a film 500 nm thick on a mirror, with no reflection at its front, absorbs 27.9. With only the radiative loss of a perfect absorber with that gap, a film's efficiency would be 30.0%.", "Spin–orbit coupling, which is left out, narrows the least direct gap by 0.24 eV, and may move the onsets by as much. The absorption at 589 nm could then be much stronger."]}, "run_times": {"this_property": ["HSE06 single point (12 atoms, 36 k-points): 39 s on 16 vCPUs (AMD EPYC).", "r²SCAN+rVV10 single point with independent-particle optics, 2 runs (12 atoms, 36 k-points): 73 s (1 k-point for the optics, 20 empty bands) and 19 min (68 empty bands) on 4 vCPUs (AMD EPYC).", "Together these used 90 vCPU-minutes."]}}